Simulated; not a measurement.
{"formula": "Ba7Sr2Ag2", "space_group": "Cm", "property": "magnetic ground state among collinear orders", "method": {"name": "r²SCAN", "program": "dft", "known_error": "On metals with no moment on V to Ni or in an f shell in our tests, it told rightly whether a magnet has a net moment or is an antiferromagnet in 4 of 7, gave moments to 7 of 18 that have no magnetic order, and made weak magnets' moments several times too large. Its competing phases and elements may have used any of our builds. Put on one zero, their energies agreed within 0.13 meV per atom in nine of ten, but about one magnetic run in fifty ended in another state."}, "notes": ["The moments are spins alone, and a site's is that within a sphere whose radius is about 0.4 of its atom's shortest bond.", "A label such as Ba2 counts that element's sites, in the structure's order."], "caution": "Some of these results are doubtful; see the notes after them.", "values": {"magnetic_order": "antiferromagnetic", "kind_of_order_is_decided_in_this_method": false, "net_moment_μB_per_formula_unit": 0.0, "site_moments_μB": {"Ba2": [0.04, -0.04], "Ba7": [0.05, -0.05], "Sr1": [0.05, -0.05], "Sr2": [0.03, -0.03], "Ag2": [0.05, -0.05]}}, "structure": {"cell": {"a": 24.793, "b": 4.43, "c": 12.212, "beta": 115.8}, "sites": [["Ba", "2a", 0, 0, 0], ["Ba", "2a", 0.0119, 0, 0.6553], ["Ba", "2a", 0.179, 0, 0.0313], ["Ba", "2a", 0.3406, 0, 0.6386], ["Ba", "2a", 0.4942, 0, 0.3298], ["Ba", "2a", 0.6625, 0, 0.3451], ["Ba", "2a", 0.6856, 0, 0.7125], ["Sr", "2a", 0.3419, 0, 0.0046], ["Sr", "2a", 0.8348, 0, 0.3121], ["Ag", "2a", 0.1049, 0, 0.4887], ["Ag", "2a", 0.5695, 0, 0.8831]], "relaxed_in": "r²SCAN", "starting_structure": "a calculated one from the Alexandria database"}, "ground_state": {"method": "r²SCAN", "program": "dft", "energy_above_hull_meV_per_atom": 29}, "notes_on_the_results": {"notes": ["By their coarse meshes of k-points, the list's energies can be several meV off.", "The crystal's relaxation began in space group Imm2 with 11 atoms in the primitive cell, and didn't keep that symmetry.", "The magnetic order is undecided, since the lowest states are too close to rank with confidence. One of them has a net moment of 1.7 μB per formula unit, and the values are for another. Spins are parallel out to 8.86 Å, and opposed in all of the Ag2–Ag2 pairs at 12.21 Å and in none at 12.59 Å. The spins form alternating (001) layers, 11.0 Å apart. DFT often gives a metal weak moments that the real one lacks, so this one's may not be real.", "This is the lowest state, but for one that is told of below, found from ten collinear starts. The list's distances and energies, per magnetic atom, are from rougher runs with fewer k-points, on one structure from earlier in the search, far from the final one. The order that ends lowest has all at 12.21 Å and half at 12.93 Å opposed. With the two compared states relaxed and with the full k-points, this state lies 64 meV per magnetic atom below the state whose large Sr spins are parallel. The atoms that count as magnetic here are half of the Ag.", "This order ends lower than any in the list, after a relaxation that strains the crystal by up to 3.3% and shifts atoms by up to 0.43 Å.", "A start with parallel spins that is relaxed from this order's structure ends 5.1 meV per magnetic atom below it, whether or not its spins stayed parallel, which leaves the order in doubt. So the larger difference holds a change of structure, and isn't only a coupling of the spins."]}}